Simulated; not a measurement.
{"material": "amorphous SiO₂/largely crystalline HfO₂ with an oxide layer of 75% Sr and 25% Ho", "family": "dipole layers between amorphous silica and largely crystalline hafnia", "design": {"dopant": "Sr", "codopant": "Ho", "share": 25}, "added_cations_1e14_per_cm2": {"Ho": 1.81, "Sr": 5.44}, "method": "Learned potentials made this structure. NEP89 quenched the two films, and PET-MAD relaxed them, and then, with every mass set to 25 u, melted the middle of the stack at 5000 K, held it at 3200 K for 4.5 ps, cooled it to 1400 K in 9 ps and then to 100 K, and relaxed it. r²SCAN in our DFT code at 500 eV (PAW, Γ point, dipole correction) then relaxed it for up to 12 steps, towards 0.12 eV/Å. Atoms tagged 0 stayed where the potentials put them, and those tagged 2 moved as one body. The undoped stacks' and crystalline oxides' values were calculated beforehand in our DFT code, with the same PAW files. A threshold shift is the vacuum step of a blank, which is the same stack with a layer of HfO₂, less this stack's. The learned potential is poor for open 4f shells, so it melted Y in place of Ho, and only the DFT relaxation tells the two apart. There Ho is trivalent, with its 4f electrons held in the core, so their levels are left out of the gap.", "check_against_measurements": {"summary": "This method missed its check against measured shifts twice. At first, against the stack with no layer, only three of La, Al, Y, Mg and Sc had the right sign, where four were asked. The blank was brought in after that, and Ti, Ta, Sr and three lanthanides were tried, the last with Y standing in for them in the melt. Differences between layers were then 0.32 V off (root mean square), where 0.25 was allowed and predicting no change gives 0.44. Against the blank, ten of the 11 shifts were too negative, and two of the three measured as positive weren't reproduced. The most negative shift was about twice the largest reported for it, and for the four new elements with negative measured shifts, differences were no better than predicting none. So the check supports a large change's direction, and not its size. Most measured doses are unknown, and two values are inferred from abstracts. The other elements, and the gap, thickness and energy, are unchecked.", "properties": {"threshold shift": {"bar": "missed, with differences between layers 0.32 V off, where 0.25 was allowed and predicting no change gives 0.44, and two of three measured positive shifts not reproduced", "least_change_taken_as_resolved": "0.75 V"}}}, "limits": "There is no silicon channel, gate metal or fixed charge, and the layer was put at the interface by hand. The potentials have no explicit long-range electrostatics. PET-MAD's energies favour large dipoles more than r²SCAN's do, so it probably exaggerates differences between layers. The slab's free faces can set its gap. The melt's height is fixed by an assumed volume for each oxide, which the added thickness mostly repeats.", "caution": "Some of these results are doubtful; see the notes after them.", "zero_of_the_shifts": "The blank only adds HfO₂ to HfO₂, which should shift nothing, yet its vacuum step lies 0.26 ± 0.05 V from that of the stack with no layer, for an unknown cause. So the zero of these shifts is unsure by about that much, and those from the blank were mostly more negative than the measured ones.", "cells": 128, "threshold_shift_V": {"mean": -0.954, "standard_error": 0.081}, "added_thickness_angstrom": {"mean": 2.473, "standard_error": 0.023}, "slab_gap_r2SCAN_plus_HSE06_opening_eV": {"mean": 4.78, "standard_error": 0.044}, "energy_per_cation_from_crystalline_oxide_eV": {"mean": -0.839, "standard_error": 0.026}, "single_cells_shifts_V": [1.4, -1.13, -1.36, -1.32, -1.44, -0.11, 0.04, -2.36, 0.22, -1.41, -1.32, -0.51, -0.61, -0.96, 0.92, 0.05, -1.7, -0.04, -0.92, 0.15, -2.57, -1.87, -0.46, -2.78, -0.75, -1.25, -1.84, -1.21, -1.94, -1.09, -0.05, -1.75, -3.11, 0.09, 0.63, -0.99, -1.28, 0.48, -0.81, -0.76, -0.81, -0.27, 0.16, -1.52, -0.82, 0.64, -2.94, -1.0, -0.92, -1.07, -1.11, -2.45, -0.85, -0.73, 0.58, -0.72, -0.5, -2.35, -2.61, -2.2, -1.05, -0.98, -0.62, -1.07, -1.62, -1.1, -0.24, -1.06, -0.15, -0.21, -1.35, 1.16, 0.87, -0.65, 0.57, -1.89, -0.08, -0.64, -2.6, -1.42, -0.2, -1.2, -0.32, 0.11, -1.19, -0.53, -2.4, -0.79, -1.89, -0.25, 0.19, -1.17, 0.23, -1.25, -2.08, -0.82, -0.83, -1.59, -1.97, -2.17, -0.85, -1.74, -0.17, -1.1, -0.0, -0.17, -2.71, -0.95, -1.25, -1.4, -1.19, -1.27, -1.16, -0.25, -0.15, -2.2, -0.75, -1.83, -0.48, -0.4, -1.63, -0.7, 0.32, -1.26, -2.37, -1.26, -1.02, -2.64], "report": "Means over 128 cells, each ± its standard error. Learned potentials melted, quenched and relaxed them, and r²SCAN relaxed their middles further.\nThreshold shift from the blank: −0.95 ± 0.08 V. Single cells scatter by 0.92 V, with quartiles of −1.43, −0.99 and −0.25 V.\nThat is a dipole of −0.35 ± 0.03 D for each added cation, counted positive where the hafnia's side is positive.\nFrom the stack with no layer, the shift would be −0.69 ± 0.08 V. The check against measurements didn't settle which zero is better.\nFormal ionic charges on the same atoms, with no electronic screening, would give −0.84 ± 0.31 V from the blank.\nIn 4 of the cells, HSE06 at fixed atoms moves the shift by +0.00 ± 0.02 V. That isn't included.\nNo measured shift was compared for Ho.\nMeasured with Sr alone, in other stacks: the most negative of five caps of unknown dose (Kirsch et al., Applied Physics Letters, 2008), whose shifts were 0.25 to 0.6 V in size (Sivasubramani et al., VLSI Symposium 2007).\nHo: effective coordination number 5.2, with Ho–O bonds of 2.24 Å. Of its oxygens, 42% also bind Si and 60% Hf. Its depths have a standard deviation of 1.7 Å.\nSr: effective coordination number 5.1, with Sr–O bonds of 2.52 Å. Of its oxygens, 57% also bind Si and 50% Hf. Its depths have a standard deviation of 2.1 Å.\nAgainst the stack with no layer, Si–O–Si bridges change by −1.9 ± 0.2 a cell, and oxygens on just one Si by +4.0 ± 0.3. Against the blank, whose HfO₂ itself opens about two bridges, they change by +0.1 ± 0.2 and −0.1 ± 0.3.\nThickness added to the stack with no layer: +2.47 ± 0.02 Å. The melt was held 2.59 Å taller, by an assumed 35.7 Å³ for each added cation with its oxygen, so this thickness mostly repeats an input.\nGap of the whole slab: 4.78 ± 0.04 eV, against 5.09 in the blank. It is r²SCAN's mean of 3.76 eV, plus the 1.02 eV that HSE06 adds in 4 of the cells.\nIn r²SCAN the highest filled state lies 94% on O, with 28% in the two unmelted outer layers. In r²SCAN the lowest empty state lies 55% on O, 27% on Hf, 10% on Si, 7% on Sr, with 52% in the two unmelted outer layers. A state's shares are as our DFT code divides it among the atoms, and another division would give other shares.\nEnergy to take in a cation from Ho₂O₃ (space group 206, relaxed in r²SCAN in VASP) and SrO (space group 225, relaxed in r²SCAN in VASP): −0.84 ± 0.03 eV. It includes what the fast quench leaves in the glass.\nThe learned potential is poor for open 4f shells, so it melted Y in place of Ho, and only the DFT relaxation tells the two apart. There Ho is trivalent, with its 4f electrons held in the core, so their levels are left out of the gap.\nr²SCAN's root mean square force on the melted atoms was 0.25 eV/Å before it relaxed them. The largest force left in a cell has a median of 0.11 eV/Å, and is at most 1.24.", "notes_on_the_results": {"known_limit": "Where our DFT code holds a lanthanide's 4f shell in the core, it uses pslibrary's PAW files with an added f projector. That projector was set by agreement with VASP, so a repeat in VASP isn't wholly independent. "}, "run_times": ["melt and quench of 2 cells with the learned potential PET-MAD, 64 runs (161 atoms): 2,515 to 6,656 s each on 4 vCPUs (AMD EPYC, Intel Xeon).", "r²SCAN relaxation in our DFT code, 128 runs (161 atoms): 128 to 1,848 s each on 16 vCPUs (AMD EPYC, Intel Xeon).", "HSE06 single point in our DFT code, 4 runs (161 atoms): 502 to 836 s each on 16 vCPUs (AMD EPYC, Intel Xeon)."]}